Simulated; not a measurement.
{"formula": "La2CoSnO6", "space_group": "C2/m", "property": "Mössbauer parameters", "of": {"nucleus": "119Sn"}, "method": {"name": "r²SCAN", "program": "dft", "known_error": "In our tests its isomer shifts missed 27 measured ones by 0.12 mm/s on average, and its splittings were typically a quarter off, and too large for tin(II)."}, "notes": ["The parameters are for atoms at rest. Velocities are for the γ ray of 23.87 keV. They are calculated without the U, on the structure and in the magnetic order that r²SCAN+U gave. The splitting has the sign of eQVzz, for the excited level's tabulated quadrupole moment Q of −132 mb (Stone, IAEA, INDC(NDS)-0833, 2021).", "The hyperfine field rests on the calculated magnetic order, leaves out its orbital and dipolar parts, and isn't given as a value. At Sb in Pd₂MnSb it was 15% too large (Phys. Rev. C 13, OSTI 7362589).", "The isomer shift is against CaSnO₃ or SnO₂, from the density at the nucleus by a straight line that is fitted to the measured shifts of 27 sites. How well it ranks similar crystals hasn't been tested.", "Spin–orbit coupling is left out, which can move the gradients at and beside Sn. In our tests it moved some heavy elements' by next to nothing, and Bi's in Bi₂Se₃ by over half.", "The gradients are those of the magnetic state, whose order, uneven filling of the orbitals or slight distortion can give a site a gradient or an asymmetry that the structure's symmetry forbids.", "The remaining notes are on the crystal's structure and ground state.", "In our tests on oxides, the gap in r²SCAN with a U missed measured ones by 0.5 eV on average, and was about as often too wide as too narrow.", "r²SCAN+U can choose the wrong magnetic order, or give one to a crystal that really has none."], "caution": "The crystal's structure or ground state is in some doubt; see the notes after the results.", "structure": {"cell": {"a": 9.898, "b": 5.653, "c": 5.701, "beta": 124.74}, "sites": [["La", "4i", 0.2515, 0, 0.7672], ["Co", "2a", 0, 0, 0], ["Sn", "2d", 0, 0.5, 0.5], ["O", "4i", 0.2562, 0, 0.3584], ["O", "8j", 0.0586, 0.2506, 0.8058]], "relaxed_in": "r²SCAN+U (U = 2.3 eV on Co)", "starting_structure": "a calculated one from the Alexandria database"}, "values": {"sites": {"Sn": {"isomer_shift_mm_per_s": 0.18, "quadrupole_splitting_mm_per_s": 0.18, "Vzz_1e21_V_per_m2": -1.99, "asymmetry": 0.74, "Vzz_axis": "at 50° to its shortest bond (to O)", "contact_hyperfine_field_T": null}}}, "ground_state": {"method": "r²SCAN+U", "program": "dft", "energy_above_hull_meV_per_atom": 13, "magnetic_order": "antiferromagnetic"}, "notes_on_the_results": {"notes": ["At Sn the calculation gives a contact hyperfine field of size 6.4 T.", "By Löwdin's projections, Sn's valence shell holds 0.80 s and 1.56 p electrons, of which the p orbital along the axis of Vzz holds 0.52 electrons, and the two across it 0.52 each on average. These counts move charge from anions to cations, so they compare only between sites with like neighbours, and to about 0.03 electron. In our tests an imbalance of under 0.2 electron followed the gradient poorly. In a few test crystals an s electron was worth about +3.6 mm/s of shift, and a p electron −0.4.", "The remaining notes are on the crystal's structure and ground state.", "The electrons with a U may settle in several states, and this is the lowest that a search found in this cell."]}, "run_times": {"this_property": ["r²SCAN single point, 3 runs (20 atoms, spin-polarised): from 26 s (36 k-points) to 64 s (150 k-points) on 16 vCPUs (AMD EPYC), summing to 2.5 min.", "r²SCAN single point with electric field gradients (20 atoms, 150 k-points, spin-polarised): 55 s on 16 vCPUs (AMD EPYC).", "Together these used 54 vCPU-minutes."]}}